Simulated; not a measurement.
{"formula": "RbYMnTe3", "space_group": "Cmcm", "property": "altermagnetism and spin splitting", "method": {"name": "r²SCAN+rVV10", "program": "dft", "known_error": "Its classing of a given order agreed with a second analysis for all 137 antiferromagnets in our tests, so it is as sure as the calculated order and structure."}, "notes": ["In the calculated order, spins are opposed in all of the Mn–Mn pairs at 4.42 Å and in none at 5.96 Å. The real crystal's pattern can be another.", "The values leave out spin–orbit coupling.", "The remaining notes are on the crystal's structure and ground state.", "Without a U, the gap in r²SCAN+rVV10 of a compound with moments on an open d shell can be several times too narrow.", "With spin–orbit coupling a gap in r²SCAN+rVV10 is usually too narrow, so it needn't be nearer the real one than the gap without.", "r²SCAN+rVV10 can choose the wrong magnetic order, or give one to a crystal that really has none."], "caution": "The crystal's structure or ground state is in some doubt; see the notes after the results.", "values": {"is_altermagnet": false, "largest_spin_moment_within_a_sphere_μB": 4.25}, "structure": {"cell": {"a": 4.417, "b": 15.949, "c": 11.675}, "sites": [["Rb", "4c", 0, 0.2534, 0.25], ["Y", "4a", 0, 0, 0], ["Mn", "4c", 0, 0.5383, 0.25], ["Te", "4c", 0, 0.9353, 0.25], ["Te", "8f", 0, 0.3708, 0.5561]], "relaxed_in": "r²SCAN+rVV10", "starting_structure": "a calculated one, made by putting other elements into a structure from the Materials Project or the Crystallography Open Database and relaxing it with the learned potential PET-OMat"}, "ground_state": {"method": "r²SCAN+rVV10", "program": "dft", "energy_above_hull_meV_per_atom": 0, "magnetic_order": "antiferromagnetic"}, "notes_on_the_results": {"notes": ["It isn't an altermagnet, since a translation takes one spin's atoms to the other's, which makes the two spins' bands the same at every k-point. None of the orders that were searched is one.", "The remaining notes are on the crystal's structure and ground state.", "The ground state's band edges weren't searched for again with spin–orbit coupling, so its gap with that may be too wide."]}}